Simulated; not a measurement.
{"formula": "V3Sb", "space_group": "Pm-3n", "property": "surface energy and work function", "of": {"face": "(1 1 0)", "terminations": ["Sb, with V at 0.87 Å beneath it as cut", "V, with V at 0.87 Å and V at 1.73 Å beneath it as cut"]}, "method": {"name": "r²SCAN on a slab", "program": "dft", "known_error": "In our r²SCAN tests, work functions were 0.2 eV too low on average and up to 0.7 (37 faces of 16 crystals), and five elements' mean surface energies within 21% of measurement; compounds' are untested."}, "notes": ["The surface stress is rough: in our test on one face of a metal, it went from 0.8 to 1.9 N/m with the mesh and the thickness.", "The slab's two sides differ, so its energy and stress are their means, and any pair of numbers is in the order of the terminations.", "The slab is bare and stoichiometric. A learned potential (PET-OMat) chose its cut and starting positions, from which r²SCAN relaxed it, with its middle held. A reconstruction may have been missed, and no other thickness was tried.", "The values leave out spin–orbit coupling."], "values": {"mean_surface_energy_J_per_m2": 2.31, "work_function_eV": [4.58, 3.74], "mean_tensile_surface_stress_averaged_over_directions_N_per_m": 3.8, "outer_atoms_move_out_from_slab_middle_A": [{"Sb": 0.01}, {"V": -0.1}]}, "structure": {"cell": {"a": 4.905}, "sites": [["V", "6c", 0.25, 0, 0.5], ["Sb", "2a", 0, 0, 0]], "relaxed_in": "r²SCAN", "starting_structure": "a measured one from the Crystallography Open Database", "slab": {"atoms": 24, "thickness_A": 10.4, "surface_cell": {"a": 4.9, "b": 6.94, "gamma": 90.0}}}, "ground_state": {"method": "r²SCAN", "program": "dft", "energy_above_hull_meV_per_atom": 0, "magnetic_order": "none"}, "notes_on_the_results": {"notes": ["The cut breaks 35.3 V–Sb (2.74 Å) and 29.4 V–V (2.45 to 3.00 Å) bonds per nm², for the two new faces together.", "Another cut of this face gives 2.27 J/m²."]}, "run_times": {"this_property": ["The learned potential PET-OMat, first guess at the structure, which DFT may not use (8 atoms): 7 s on 4 vCPUs (AMD EPYC).", "The learned potential PET-OMat, screening and relaxations of candidate slabs, 3 runs (at most 112 atoms): from 38 s (1 face) to 2.8 min (8 faces) on 16 vCPUs (AMD EPYC), summing to 4.2 min.", "r²SCAN relaxation in a fixed cell, 2 runs (cell with vacuum, 7 steps): 64 s (24 atoms, 48 k-points) and 91 s (48 atoms, 30 k-points) on 16 vCPUs.", "r²SCAN relaxation in a fixed cell (24 atoms, 64 k-points, cell with vacuum, 7 steps): 5 s on one H100 GPU.", "r²SCAN relaxation in a fixed cell, 2 runs (cell with vacuum, 6 steps): 2.5 min (24 atoms, 48 k-points) and 2.9 min (48 atoms, 36 k-points) on 4 vCPUs.", "r²SCAN single point, 3 runs (cell with vacuum): from 30 s (24 atoms, 144 k-points) to 62 s (24 atoms, 96 k-points) on 16 vCPUs (AMD EPYC), summing to 2.4 min.", "r²SCAN single point, 5 runs: from 28 s (8 atoms, 1,824 k-points) to 2.8 min (8 atoms, 1,848 k-points) on 4 vCPUs, summing to 5.6 min.", "r²SCAN single point (48 atoms, 64 k-points, cell with vacuum): 4 s on one H100 GPU.", "Together these used 3.2 vCPU-hours and 9 s of an H100.", "These runs were for 5 cuts of its faces together."]}}